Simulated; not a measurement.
{"formula": "InAsSe3", "space_group": "Cmc2_1", "property": "spin–orbit splittings at the band edges", "method": {"name": "r²SCAN with spin–orbit coupling", "program": "dft", "known_error": "In our tests on 11 semiconductors with no atom heavier than tellurium, r²SCAN's split-off energies were typically 5% under the measured ones (in Carrier and Wei, arXiv:cond-mat/0403409), while its gaps are usually too narrow, and its spin splittings have had only one test against measurement (Sakano et al., arXiv:1205.3005)."}, "notes": ["The bands, and so the gap, were made self-consistent with spin–orbit coupling, with no atom moved.", "Coordinates of k are in the reciprocal axes of the conventional cell."], "caution": "The crystal's structure or ground state is in some doubt; see the notes after the results.", "structure": {"cell": {"a": 3.855, "b": 19.414, "c": 6.598}, "sites": [["In", "4a", 0, 0.162, 0], ["As", "4a", 0, 0.3522, 0.0001], ["Se", "4a", 0, 0.0791, 0.3424], ["Se", "4a", 0, 0.2502, 0.6535], ["Se", "4a", 0, 0.4164, 0.3236]], "relaxed_in": "r²SCAN+rVV10", "starting_structure": "a calculated one from the Alexandria database"}, "values": {"r²SCAN_gap_without_the_coupling_eV": 0.97, "r²SCAN_gap_with_the_coupling_eV": 0.87, "valence_top_at": "near k = (0.2, 0.98, 0)", "conduction_bottom_at": "near k = (0, 0.29, 0)", "valence_spin_splitting_meV": 91, "conduction_spin_splitting_meV": 82}, "ground_state": {"method": "r²SCAN+rVV10", "program": "dft", "energy_above_hull_meV_per_atom": 4, "magnetic_order": "none"}, "notes_on_the_results": {"notes": ["Without the coupling, neither edge is a threefold level that lies clear of the other bands, so no split-off energy is given.", "Spins at the valence edge: the band's two branches lie 91 meV apart, with their spins along [0 1 0]. The edge is a valley away from the k-points at which time reversal makes them meet, so it has no linear coefficient.", "Spins at the conduction edge: the band's two branches lie 82 meV apart. The edge lies 0.094 Å⁻¹ from Γ, where time reversal makes them meet, and 137 meV lower than the band there. That is more than the splitting, so the edge has been moved by something else, and no linear coefficient describes it. Close to Γ the band's branches part by 2αk, with α of 1.85 eV Å along [0 1 0], 0.32 along [1 0 0], and next to nothing at right angles to both, which doesn't count as the edge's.", "The remaining notes are on the crystal's structure and ground state.", "The crystal's relaxation moved far from the starting structure.", "At its size, the gap in r²SCAN+rVV10 is typically 20 to 40% too narrow, by our tests, and can be under half the real one."]}, "run_times": {"this_property": ["r²SCAN single point, 2 runs (10 atoms): 11 s (36 k-points) and 25 s (144 k-points) on 4 vCPUs (AMD EPYC).", "r²SCAN single point with band energies, 3 runs (10 atoms, 36 k-points): from 12 s (bands at 35 k-points) to 18 s (bands at 66 k-points) on 4 vCPUs (AMD EPYC), summing to 42 s.", "r²SCAN+SOC single point with band energies (10 atoms, 36 k-points, with a search for the band edges over many further k-points): 45 s on 16 vCPUs (AMD EPYC).", "Together these used 17 vCPU-minutes."]}}